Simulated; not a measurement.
{"formula": "TiMn2AlC2", "space_group": "P6_3/mmc", "property": "orbital make-up of the electronic states", "method": {"name": "r²SCAN, with Löwdin's projections of the states", "program": "our DFT code", "known_error": "In our tests on 61 crystals, our DFT code and VASP agreed within 0.05 eV on a centre and 1 point on a share nine times in ten, but another choice of orbitals often changes a share by 10 to 60% of itself, and typically moves a centre by 0.1 eV, or by 0.3 for an early metal's d and 0.7 for a metal's p."}, "notes": ["Our DFT code projects the states on free atoms' orbitals, made orthogonal by Löwdin's method, and our own script averages over energy, so counts and shares are approximate.", "A shell's centre is the mean energy of the middle 80% of its filled states, over all its element's atoms, and its marks are the means around their 10% and 90% points. Its count includes its share of the bonds, so a formally empty shell has one too.", "Energies are from the Fermi level, and states are counted down to −12 eV, or −17 for Ti 3d, Al 3p and C 2p. A shell may have gaps between its marks, so its centre is a mean and needn't be a level. Weight in a distant band can pull a mark far out, and the centre too.", "Densities of states are of both spins, and are converged to about 5%, except beside narrow peaks and in dips. Those at the Fermi level are averaged over about 0.1 eV, so beside a steep edge they take in its tail.", "The rest of the states lies in shells that aren't named, such as most elements' outer s, or in no orbital, as between the atoms. Most metals' empty p shells aren't projected on, so their neighbours' counts and shares take in part of that weight.", "The remaining notes are on the crystal's structure and ground state.", "r²SCAN can give a metal moments that are too large, or that the real one lacks, and can choose the wrong order."], "values": {"filled_shells": {"Ti 3d": {"electrons_per_atom": 2.9, "centre_eV": -3.57, "lower_mark_eV": null, "upper_mark_eV": -0.7}, "Mn 3d": {"electrons_per_atom": 5.7, "centre_eV": -2.93, "lower_mark_eV": -5.4, "upper_mark_eV": -0.9}, "Al 3p": {"electrons_per_atom": 2.4, "centre_eV": -3.59, "lower_mark_eV": -7.6, "upper_mark_eV": -1.0}, "C 2p": {"electrons_per_atom": 3.3, "centre_eV": -4.55, "lower_mark_eV": -6.4, "upper_mark_eV": -2.4}}, "states_at_the_fermi_level_per_eV_per_atom": 0.42, "mean_states_per_eV_per_atom_in_ranges_from_the_fermi_level": {"−1.5 to 0 eV": 0.43, "−0.3 to 0 eV": 0.39, "0 to 0.3 eV": 0.29, "0 to 1.5 eV": 0.49}, "shares_at_the_fermi_level_percent": {"Mn 3d": 58, "Ti 3d": 25, "C 2p": 7, "Al 3p": 5, "the rest": 5}, "states_at_the_fermi_level_per_eV_per_atom_of_its_element": {"Ti 3d": 0.62, "Mn 3d": 0.73, "Al 3p": 0.14, "C 2p": 0.087}}, "structure": {"cell": {"a": 2.93, "c": 17.662}, "sites": [["Ti", "2a", 0, 0, 0], ["Mn", "4f", "1/3", "2/3", 0.1305], ["Al", "2b", 0, 0, 0.25], ["C", "4f", "1/3", "2/3", 0.5762]], "relaxed_in": "r²SCAN", "starting_structure": "a calculated one, made by putting other elements into a structure from the Materials Project or the Crystallography Open Database and relaxing it with the learned potential PET-OMat"}, "ground_state": {"method": "r²SCAN", "program": "our DFT code", "energy_above_hull_meV_per_atom": 7, "magnetic_order": "antiferromagnetic"}, "notes_on_the_results": {"notes": ["Part of Ti 3d lies far down, among the s bands, which pull its lower mark down to −9.1 eV, so that isn't given as a value.", "Within 1.5 eV of the Fermi level the density of states, per eV and atom and averaged over about 0.1 eV, is highest (0.82) at +1.35 eV. Within 1.5 eV of the Fermi level it is lowest (0.22) at +0.60 eV."]}, "run_times": {"this_property": ["Our DFT code, r²SCAN single point with density of states (12 atoms, 588 k-points, 2,704-point k-mesh for the density of states, spin-polarised): 39 s on 16 vCPUs (AMD EPYC)."]}}